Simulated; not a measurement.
{"formula": "Sr2IrCuIn4", "space_group": "Amm2", "property": "Mössbauer parameters", "of": {"nucleus": "193Ir"}, "method": {"name": "r²SCAN", "program": "dft", "known_error": "These runs use's own PAW data, which differ from the ground state's."}, "notes": ["Spin–orbit coupling is left out, which can move the gradients at and beside Ir and In. In our tests it moved some heavy elements' by next to nothing, and Bi's in Bi₂Se₃ by over half."], "values": {"sites": {"Ir": {"isomer_shift_mm_per_s": -0.11, "quadrupole_splitting_mm_per_s": 2.09, "Vzz_1e21_V_per_m2": 13.4, "asymmetry": 0.26, "Vzz_axis": "along c (towards a neighbouring Sr)"}}}, "structure": {"cell": {"a": 7.803, "b": 4.443, "c": 11.204}, "sites": [["Sr", "2a", 0, 0, 0], ["Sr", "2b", 0.5, 0, 0.1142], ["Ir", "2a", 0, 0, 0.2769], ["Cu", "2b", 0.5, 0, 0.8349], ["In", "4c", 0.1969, 0, 0.7162], ["In", "4c", 0.3064, 0, 0.4017]], "relaxed_in": "r²SCAN", "starting_structure": "a calculated one from the Open Quantum Materials Database"}, "ground_state": {"method": "r²SCAN", "program": "dft", "energy_above_hull_meV_per_atom": 38, "magnetic_order": "none"}, "notes_on_the_results": {"notes": ["The parameters are for atoms at rest. Velocities are for the γ ray of 73 keV. The splitting has the sign of eQVzz, for the ground level's tabulated quadrupole moment Q of +751 mb (Stone, IAEA, INDC(NDS)-0833, 2021).", "By Löwdin's projections in the DFT code, Ir's d orbitals hold 8.27 electrons, and dxy + dx²−y² − (dxz + dyz)/2 − dz² is −0.12, with z along the axis of Vzz. These counts move charge from anions to cations, so they compare only between sites with like neighbours, and to about 0.03 electron. A positive imbalance makes Vzz more positive, but uneven p orbitals, which aren't counted, often outweigh it.", "The isomer shift is against Ir metal, from the density at the nucleus by a straight line that is fitted to the measured shifts of 7 sites. So few sites make the known error itself unsure, and five of them are complex ions, which we calculated in salts of our own choice."]}, "run_times": {"this_property": ["r²SCAN single point with electric field gradients (8 atoms, 2,160 k-points): 1.9 min on 4 vCPUs (Intel Xeon).", "r²SCAN single point with electric field gradients on a coarser k-mesh as a check (8 atoms, 960 k-points): 51 s on 4 vCPUs (Intel Xeon).", "r²SCAN single point (8 atoms, 540 k-points): 63 s on 4 vCPUs (AMD EPYC).", "Together these used 15 vCPU-minutes."]}}